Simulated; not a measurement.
{"formula": "SrBiGaS4", "space_group": "P2_1/m", "property": "effective masses", "method": {"name": "r²SCAN+rVV10 without spin–orbit coupling or phonons, as the bare bands' conductivity masses, averaged over each edge's carriers at 300 K", "program": "The DFT code and BoltzTraP2 26.3.1", "known_error": "Without spin–orbit coupling, masses in compounds of Tl, Pb, Bi, Po or At can be far off, and in our tests on two lead chalcogenides were about four times the measured ones or more."}, "notes": ["A carrier's mass is the harmonic mean over directions.", "The distance to the next band is the least at one k-point, among the states within 0.1 eV of the edge.", "Spin–orbit coupling on its heavy atoms can change the masses markedly.", "Coordinates of k are in the reciprocal axes of the conventional cell.", "The remaining notes are on the crystal's structure and ground state.", "Without spin–orbit coupling, the gap in r²SCAN+rVV10 of a compound of Pb, Bi or Po can be far wider than the real one, as it is in PbTe and Bi₂Te₃.", "With spin–orbit coupling a gap in r²SCAN+rVV10 is usually too narrow, so it needn't be nearer the real one than the gap without."], "values": {"electron_mass_mₑ": 0.8, "electron_masses_by_direction_mₑ": {"along b": 0.47, "at 3° from the normal to the ab plane": 0.78, "at 3° from a": 2.8}, "electron_density_of_states_mass_mₑ": 2.5, "effective_density_of_conduction_states_at_300_K_per_cm3": 9.9e+19, "conduction_bottom_at": "near k = (0.42, 0.36, 0.03)", "distance_to_the_next_conduction_band_eV": 0.07, "hole_mass_mₑ": 1.1, "hole_masses_by_direction_mₑ": {"along b": 0.54, "at 9° from the normal to the ab plane": 1.7, "at 9° from a": 3.8}, "hole_density_of_states_mass_mₑ": 1.4, "effective_density_of_valence_states_at_300_K_per_cm3": 4.2e+19, "valence_top_at": "Γ", "distance_to_the_next_valence_band_eV": 0.22}, "structure": {"cell": {"a": 6.602, "b": 6.72, "c": 8.05, "beta": 107.81}, "sites": [["Sr", "2e", 0.2434, 0.25, 0.4404], ["Bi", "2e", 0.2709, 0.25, 0.9556], ["Ga", "2e", 0.7296, 0.25, 0.8096], ["S", "2e", 0.938, 0.25, 0.6359], ["S", "2e", 0.942, 0.25, 0.0891], ["S", "4f", 0.4993, 0.0079, 0.2433]], "relaxed_in": "r²SCAN+rVV10", "starting_structure": "a calculated one from the Alexandria database"}, "ground_state": {"method": "r²SCAN+rVV10", "program": "dft", "energy_above_hull_meV_per_atom": 80, "magnetic_order": "none"}, "run_times": {"this_property": ["r²SCAN+rVV10 single point with band energies, 6 runs (14 atoms, 24 k-points): from 10 s (bands at 50 k-points) to 27 s (bands at 320 k-points) on 16 vCPUs (AMD EPYC), summing to 99 s.", "r²SCAN+rVV10 single point with band energies (14 atoms, 24 k-points, bands at 1 k-point): 8 s on 4 vCPUs (AMD EPYC).", "BoltzTraP2, band interpolation and Boltzmann transport (14 atoms, 5 bands, 790 irreducible k-points): 27 s on 4 vCPUs (AMD EPYC).", "Together these used 29 vCPU-minutes."]}}